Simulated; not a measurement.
{"material": "an amorphous solid of 11.0% Si, 89.0% Te by atoms", "nominal_atomic_percent": {"Si": 11.0, "Te": 89.0}, "how_its_cells_were_made": "A learned potential (a NEP) cooled 6 melts of about 100 atoms (starting temperature 1200 K) at 0.7 K/ps, under 0.3 GPa, and another, PET-MAD, annealed them. VASP, in r²SCAN+rVV10 without spin, then relaxed each glass's atoms and volume at 0 K. The melts were cooled under a load, which was chosen to bring six trial glasses near their measured densities. So fast a quench leaves more disorder than a real glass has, and the composition may really crystallise or unmix.", "cell": "Number 2 of 6. One cell's values scatter about the glass's.", "atoms_in_the_cell": {"Si": 11, "Te": 89}, "structure": {"method": "A learned potential's quench, last relaxed in r²SCAN+rVV10 by our DFT code.", "cubic_cell_side_angstrom": 15.376, "positions_angstrom": {"Si": [[9.38, 8.73, 13.35], [10.2, 0.38, 12.22], [7.41, 9.23, 14.44], [13.73, 9.16, 4.69], [10.28, 6.79, 14.45], [12.74, 9.13, 13.61], [3.02, 1.02, 1.27], [9.14, 5.55, 0.72], [10.84, 8.18, 6.86], [2.54, 13.02, 1.15], [13.79, 10.53, 6.63]], "Te": [[8.66, 9.28, 1.29], [13.74, 2.7, 8.52], [3.15, 13.45, 12.35], [2.59, 10.43, 4.15], [6.6, 12.36, 2.5], [7.94, 14.87, 12.72], [8.61, 11.26, 10.43], [11.51, 13.95, 10.96], [6.2, 7.04, 14.2], [8.49, 14.02, 9.96], [9.4, 4.82, 4.43], [7.38, 1.93, 7.11], [6.64, 1.44, 3.01], [11.01, 3.07, 5.86], [5.39, 5.18, 7.37], [4.71, 1.62, 6.32], [14.44, 10.3, 2.57], [13.03, 5.67, 12.02], [13.09, 2.27, 11.22], [3.91, 1.32, 9.17], [13.98, 12.88, 5.64], [0.78, 0.89, 0.03], [3.56, 7.13, 1.57], [7.17, 1.9, 9.92], [10.42, 4.93, 12.73], [4.75, 13.93, 6.21], [4.93, 13.38, 9.99], [13.46, 15.33, 7.58], [6.5, 4.69, 10.6], [2.88, 4.09, 3.29], [4.68, 11.07, 5.85], [3.06, 10.53, 1.07], [5.85, 10.88, 9.66], [0.84, 4.72, 9.28], [0.36, 7.65, 5.11], [8.88, 8.09, 10.94], [11.56, 7.93, 4.43], [4.29, 7.61, 7.91], [6.11, 7.71, 11.47], [8.29, 8.25, 6.98], [9.86, 13.77, 7.07], [14.8, 1.29, 5.53], [14.38, 11.78, 11.66], [7.5, 6.91, 2.16], [14.06, 15.02, 11.74], [1.61, 4.39, 6.66], [1.75, 13.53, 3.44], [9.52, 13.59, 1.12], [0.94, 4.0, 13.39], [2.1, 13.45, 7.2], [13.33, 0.7, 3.16], [7.69, 3.78, 14.94], [4.02, 3.25, 0.73], [14.66, 5.08, 5.36], [11.37, 12.42, 4.59], [10.91, 0.68, 4.5], [8.52, 1.41, 0.78], [11.34, 6.09, 8.17], [10.8, 10.8, 13.63], [12.48, 7.47, 0.11], [10.96, 4.51, 2.07], [3.66, 10.4, 13.56], [0.8, 13.57, 14.74], [4.07, 4.38, 12.04], [6.22, 11.36, 13.8], [1.38, 0.49, 8.37], [0.74, 6.63, 12.59], [2.55, 6.88, 10.24], [11.98, 11.61, 1.9], [8.05, 11.71, 6.79], [5.28, 4.89, 4.47], [4.07, 7.81, 4.21], [4.56, 14.49, 0.61], [15.0, 10.21, 13.89], [2.36, 1.1, 3.68], [8.44, 10.95, 4.14], [0.15, 4.42, 0.76], [10.22, 2.13, 10.34], [0.43, 9.61, 7.89], [11.28, 1.46, 14.25], [2.73, 0.82, 11.92], [12.0, 14.43, 0.25], [0.81, 7.02, 1.12], [8.61, 5.47, 7.56], [4.87, 2.02, 13.39], [11.66, 10.29, 7.97], [7.38, 14.48, 4.18], [12.45, 8.23, 11.24], [1.0, 11.66, 9.74]]}}, "density": {"method": "The volume that VASP's r²SCAN+rVV10 gave after the learned potential's quench.", "known_error": "It was about 4% under the measured density in 32 chalcogenide glasses and films.", "g_per_cm3": 5.33}, "thermal_conductivity": {"method": "Calculated by the harmonic theory of Allen and Feldman, in r²SCAN+rVV10 without spin, by our plane-wave PAW DFT code. That relaxed the cell's atoms again at its volume, to 0.003 eV/Å, and found its force constants by perturbation theory, at 300 eV and Γ. They were interpolated to 4×4×4 wavevectors. The long-ranged forces of the Born charges are left out in this cell, where the filled and empty levels at that k-point, which may be a defect's, lie within 0.5 eV, and the levels there are smeared by 0.05 eV. A mode's diffusivity sums its couplings to the others by the heat flux, and we gave that sum's delta function a Gaussian's standard deviation of 0.26 meV, which is four spacings of the lower half of the modes. The modes have Bose–Einstein statistics, and the structure is frozen at every temperature. Anharmonicity, the long free paths of sound waves, any electrons' heat and a film's interfaces are left out.", "known_error": "It usually reads low, and it failed its check on changes. For about 35 chalcogenide glasses and films at room temperature, it gave a median of about 0.75 of the measured value, and 0.6 to 1.15 for eight in ten. Most bulk selenides read about 0.7, as did Ge₂Sb₂Te₅, the best-measured film, while one laboratory's films and two Te-rich glasses mostly read high. It followed the changes among bulk Ge–Ga–Se glasses, but among like tellurides it did worse than assuming none. Other temperatures are unchecked, and many such glasses soften or crystallise below 600 K.", "at_300_k_w_per_m_k": 0.117, "along_x_y_and_z_at_300_k_w_per_m_k": [0.0991, 0.136, 0.115], "by_temperature_w_per_m_k": {"100 K": 0.111, "150 K": 0.115, "200 K": 0.116, "250 K": 0.116, "300 K": 0.117, "400 K": 0.117, "500 K": 0.117, "600 K": 0.117}}, "run_times": ["r²SCAN+rVV10 relaxation, perturbation theory and Allen–Feldman sums in our DFT code (100 atoms): 3,547 s on 16 vCPUs (AMD EPYC)."]}